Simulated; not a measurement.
{"formula": "Sr2CdI6", "space_group": "P-31m", "property": "spin–orbit splittings at the band edges", "method": {"name": "r²SCAN with spin–orbit coupling", "program": "dft", "known_error": "In our tests on 11 semiconductors with no atom heavier than tellurium, r²SCAN's split-off energies were typically 5% under the measured ones (in Carrier and Wei, arXiv:cond-mat/0403409), while its gaps are usually too narrow, and its spin splittings have had only one test against measurement (Sakano et al., arXiv:1205.3005)."}, "notes": ["The bands, and so the gap, were made self-consistent with spin–orbit coupling, with no atom moved.", "The crystal has an inversion, which with time reversal keeps every level twofold, so no band's spins are split.", "The remaining notes are on the crystal's structure and ground state.", "The gap of a halide in r²SCAN+rVV10 is typically 25 to 35% too narrow, by our tests.", "With spin–orbit coupling a gap in r²SCAN+rVV10 is usually too narrow, so it needn't be nearer the real one than the gap without."], "caution": "Some of these results are doubtful; see the notes after them.", "values": {"r²SCAN_gap_without_the_coupling_eV": 2.89, "r²SCAN_gap_with_the_coupling_eV": 2.64, "valence_top_at": "Γ", "conduction_bottom_at": "Γ", "valence_spin_splitting_meV": 0, "valence_spin_splitting_coefficient_α_eV_Å": 0, "conduction_spin_splitting_meV": 0, "conduction_spin_splitting_coefficient_α_eV_Å": 0}, "structure": {"cell": {"a": 7.921, "c": 7.033}, "sites": [["Sr", "2c", "1/3", "2/3", 0], ["Cd", "1a", 0, 0, 0], ["I", "6k", 0.3097, 0, 0.2536]], "relaxed_in": "r²SCAN+rVV10", "starting_structure": "a calculated one, made by putting other elements into a structure from the Materials Project or the Crystallography Open Database and relaxing it with the learned potential PET-OMat"}, "ground_state": {"method": "r²SCAN+rVV10", "program": "dft", "energy_above_hull_meV_per_atom": 31, "magnetic_order": "none"}, "notes_on_the_results": {"notes": ["Without the coupling, the valence edge at Γ has three levels within 279 meV. With it, the second pair of levels there lies 205 meV lower than the first, and the third 547 meV lower. The closest fit to one threefold level has a split-off energy of 395 meV. That doesn't count as a value, since without the coupling another level lies only 212 meV beyond them, and may be among those pairs.", "Without the coupling, the conduction edge isn't a threefold level that lies clear of the other bands, so it gets no split-off energy."]}, "run_times": {"this_property": ["r²SCAN single point, 2 runs (9 atoms): 12 s (36 k-points) and 26 s (150 k-points) on 4 vCPUs (Intel Xeon).", "r²SCAN single point with band energies, 3 runs (9 atoms, 36 k-points): from 21 s (bands at 15 k-points) to 34 s (bands at 38 k-points) on 4 vCPUs (Intel Xeon), summing to 82 s.", "r²SCAN+SOC single point with band energies (9 atoms, 36 k-points, with a search for the band edges over many further k-points): 15 s on 16 vCPUs (Intel Xeon).", "Together these used 12 vCPU-minutes."]}}